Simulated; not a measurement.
{"formula": "Ta2FeCoIr2Zn2", "space_group": "P-4m2", "property": "Mössbauer parameters", "of": {"nucleus": "193Ir"}, "method": {"name": "r²SCAN", "program": "dft", "known_error": "These runs use the DFT code's usual PAW data, as the ground state did."}, "notes": ["The hyperfine field rests on the calculated magnetic order, leaves out its orbital and dipolar parts, which can be as large, and isn't given as a value. It has hardly been tested at this nucleus, and may be several times off.", "Spin–orbit coupling is left out, which can move the gradients at and beside Ta and Ir. In our tests it moved some heavy elements' by next to nothing, and Bi's in Bi₂Se₃ by over half.", "The gradients are those of the magnetic state, whose order, uneven filling of the orbitals or slight distortion can give a site a gradient or an asymmetry that the structure's symmetry forbids.", "The remaining notes are on the crystal's structure and ground state.", "r²SCAN puts the magnetic metals Cr, Fe and Co too low in energy beside many of their compounds, so one that has been made can seem unstable, most of all where that element is among its competing phases.", "r²SCAN can give a metal moments that are too large, or that the real one lacks, and can choose the wrong order."], "caution": "Some of these results are doubtful; see the notes after them.", "structure": {"cell": {"a": 4.31, "c": 6.087}, "sites": [["Ta", "2g", 0, 0.5, 0.2486], ["Fe", "1a", 0, 0, 0], ["Co", "1c", 0.5, 0.5, 0.5], ["Ir", "1b", 0.5, 0.5, 0], ["Ir", "1d", 0, 0, 0.5], ["Zn", "2g", 0, 0.5, 0.7487]], "relaxed_in": "r²SCAN", "starting_structure": "a calculated one from the Open Quantum Materials Database"}, "values": {"sites": {"Ir1": {"isomer_shift_mm_per_s": 1.21, "quadrupole_splitting_mm_per_s": 0.36, "Vzz_1e21_V_per_m2": 2.27, "asymmetry": 0.5, "Vzz_axis": "along c", "contact_hyperfine_field_T": null}, "Ir2": {"isomer_shift_mm_per_s": 1.06, "quadrupole_splitting_mm_per_s": -0.37, "Vzz_1e21_V_per_m2": -2.37, "asymmetry": 0.21, "Vzz_axis": "along c", "contact_hyperfine_field_T": null}}, "mean_isomer_shift_mm_per_s": 1.14}, "ground_state": {"method": "r²SCAN", "program": "dft", "energy_above_hull_meV_per_atom": 44, "magnetic_order": "antiferromagnetic", "kind_of_order_is_decided_in_this_method": false}, "notes_on_the_results": {"notes": ["The parameters are for atoms at rest. Velocities are for the γ ray of 73 keV. The splitting has the sign of eQVzz, for the ground level's tabulated quadrupole moment Q of +751 mb (Stone, IAEA, INDC(NDS)-0833, 2021). A site's number counts its element's sites in the structure's order.", "At Ir1, a coarser mesh of k-points changes the quadrupole splitting by 0.05 mm/s.", "At Ir1 the calculation gives a contact hyperfine field of size 25.8 T.", "At Ir2 the calculation gives a contact hyperfine field of size 9.0 T.", "By Löwdin's projections in the DFT code, Ir1's d orbitals hold 8.08 electrons, and dxy + dx²−y² − (dxz + dyz)/2 − dz² is 0.00, with z along the axis of Vzz; Ir2's d orbitals hold 8.11 electrons, and dxy + dx²−y² − (dxz + dyz)/2 − dz² is +0.01, with z along the axis of Vzz. These counts move charge from anions to cations, so they compare only between sites with like neighbours, and to about 0.03 electron. A positive imbalance makes Vzz more positive, but uneven p orbitals, which aren't counted, often outweigh it.", "The isomer shift is against Ir metal, from the density at the nucleus by a straight line that is fitted to the measured shifts of 7 sites. So few sites make the known error itself unsure, and five of them are complex ions, which we calculated in salts of our own choice."]}, "run_times": {"this_property": ["r²SCAN single point with electric field gradients (16 atoms, 896 k-points, spin-polarised): 4.0 min on 16 vCPUs (Intel Xeon).", "r²SCAN single point with electric field gradients on a coarser k-mesh as a check (16 atoms, 392 k-points, spin-polarised): 2.8 min on 16 vCPUs (Intel Xeon).", "r²SCAN single point (16 atoms, 384 k-points, spin-polarised): 2.8 min on 16 vCPUs (AMD EPYC).", "Together these used 2.6 vCPU-hours."]}}